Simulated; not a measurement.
{"material": "amorphous Ta₅₀La₂₅Nb₂₅ oxide", "nominal_atomic_percent": {"La": 7.69, "Nb": 7.69, "O": 69.23, "Ta": 15.38}, "how_its_cells_were_made": "The learned potential PET-MAD-S 1.6 cooled 6 melts of about 104 atoms (starting temperature 3900 to 4400 K) at 86 to 97 K/ps, with its pressure corrected to DFT's, to 45% of their starting temperature, and then to 300 K in a few ps. VASP, in r²SCAN+rVV10 without spin, then relaxed each glass's atoms and volume at 0 K. Springs kept the hot anions from pairing. So fast a quench leaves more disorder than a real glass has, and the composition may really crystallise or unmix.", "cell": "Number 2 of 6. One cell's values scatter about the glass's.", "atoms_in_the_cell": {"La": 8, "Nb": 8, "O": 72, "Ta": 16}, "structure": {"method": "A learned potential's quench, last relaxed in r²SCAN+rVV10 by our DFT code.", "cubic_cell_side_angstrom": 11.525, "positions_angstrom": {"La": [[8.66, 7.27, 9.45], [0.81, 9.48, 1.29], [3.81, 8.67, 9.71], [3.18, 0.28, 7.03], [10.56, 0.54, 4.48], [2.0, 6.98, 5.66], [9.23, 4.44, 6.54], [5.22, 3.44, 2.67]], "Nb": [[10.55, 8.29, 6.46], [6.16, 2.39, 7.91], [0.78, 4.83, 8.15], [1.96, 1.96, 1.79], [6.85, 0.14, 5.92], [1.4, 3.31, 4.75], [2.39, 5.85, 2.3], [7.9, 4.03, 10.41]], "O": [[10.08, 7.45, 2.34], [2.46, 3.61, 2.92], [4.23, 3.86, 10.53], [10.53, 8.36, 8.58], [10.43, 10.25, 0.13], [2.57, 3.8, 8.57], [9.48, 3.73, 11.36], [5.34, 4.1, 7.92], [11.14, 5.88, 7.21], [8.74, 4.82, 8.93], [6.74, 1.81, 2.6], [2.33, 10.1, 8.46], [10.5, 4.77, 2.02], [7.29, 9.86, 6.53], [6.16, 5.55, 3.24], [1.71, 1.4, 9.0], [8.5, 9.96, 9.41], [3.5, 10.45, 2.84], [7.02, 2.57, 9.66], [5.5, 10.83, 4.77], [10.1, 6.58, 11.24], [9.49, 1.2, 2.47], [7.9, 10.57, 3.06], [6.94, 5.77, 10.33], [0.97, 5.47, 3.75], [5.88, 10.96, 1.23], [10.55, 9.96, 3.0], [3.56, 6.28, 3.93], [0.69, 1.67, 3.05], [8.31, 8.24, 4.48], [5.36, 7.32, 0.18], [8.93, 7.25, 6.93], [3.8, 1.5, 2.15], [1.9, 0.07, 1.12], [5.41, 1.36, 6.33], [3.09, 9.13, 5.24], [10.09, 9.91, 5.93], [5.59, 7.99, 5.1], [2.1, 6.3, 8.2], [8.3, 0.85, 5.17], [6.71, 8.07, 8.05], [0.25, 4.75, 9.94], [3.82, 9.59, 0.3], [11.2, 7.44, 4.87], [1.96, 7.62, 2.22], [6.88, 5.95, 6.02], [3.9, 0.92, 11.06], [4.14, 6.21, 6.62], [0.05, 0.55, 6.78], [1.82, 2.66, 0.02], [11.24, 3.17, 7.81], [4.86, 10.21, 8.06], [1.75, 4.51, 6.17], [7.58, 2.85, 6.9], [4.31, 1.68, 8.63], [2.23, 1.83, 5.43], [0.85, 8.62, 7.03], [6.1, 9.49, 10.34], [4.84, 3.98, 4.91], [11.31, 10.96, 9.3], [7.86, 8.7, 1.2], [6.46, 4.12, 0.48], [11.13, 3.05, 5.03], [1.36, 8.6, 10.48], [7.03, 0.34, 7.96], [1.18, 5.41, 0.89], [4.01, 5.32, 1.3], [9.84, 1.35, 9.47], [5.35, 8.57, 2.55], [9.3, 5.38, 4.48], [8.18, 0.44, 0.02], [4.4, 6.28, 9.62]], "Ta": [[3.84, 5.23, 8.17], [9.48, 11.2, 10.41], [3.16, 2.36, 10.04], [5.28, 5.75, 4.81], [8.96, 8.96, 2.88], [3.97, 11.31, 1.11], [10.62, 6.01, 3.44], [6.02, 8.96, 0.85], [0.66, 9.33, 8.92], [7.89, 0.58, 1.94], [6.63, 10.0, 8.53], [4.49, 9.42, 4.1], [5.22, 5.41, 11.31], [10.92, 5.05, 0.15], [7.23, 7.82, 6.1], [11.45, 1.36, 8.38]]}}, "density": {"method": "The volume that VASP's r²SCAN+rVV10 gave after the learned potential's quench.", "known_error": "It was 4% from the measured density (root mean square) in 45 oxide glasses and dense films.", "g_per_cm3": 6.4}, "thermal_conductivity": {"method": "Calculated by the harmonic theory of Allen and Feldman, in r²SCAN+rVV10 without spin, by our plane-wave PAW DFT code. That relaxed the cell's atoms again at its volume, to 0.003 eV/Å, and found its force constants by perturbation theory, at 500 eV and Γ. They were interpolated to 4×4×4 wavevectors, with the long-ranged forces of the Born charges. A mode's diffusivity sums its couplings to the others by the heat flux, and we gave that sum's delta function a Gaussian's standard deviation of 0.96 meV, which is four spacings of the lower half of the modes. The modes have Bose–Einstein statistics, and the structure is frozen at every temperature. Anharmonicity, the long free paths of sound waves, any electrons' heat and a film's interfaces are left out.", "known_error": "It usually reads low, and it failed its check on films. For about 55 bulk oxide glasses at room temperature, it gave a median 0.8 of the measured value, and 0.65 to 1.1 for eight in ten. About a quarter of those were measured as diffusivities, which we multiplied by our own heat capacities. For 19 oxide and nitride films the median was 0.8 too, but that range was 0.5 to 1.6, and it predicted the changes between one laboratory's films no better than assuming none. In–Zn and In–Ga–Zn oxides read 0.45 to 0.75, and no oxide of Hf or Zr could be checked. Other temperatures are nearly unchecked, and the cold values can be much lower still, as Si₃N₄'s was at 100 K.", "at_300_k_w_per_m_k": 0.652, "along_x_y_and_z_at_300_k_w_per_m_k": [0.638, 0.61, 0.707], "by_temperature_w_per_m_k": {"100 K": 0.365, "150 K": 0.475, "200 K": 0.552, "250 K": 0.609, "300 K": 0.652, "400 K": 0.708, "500 K": 0.741, "600 K": 0.761}}, "dielectric_response": {"method": "Perturbation theory in r²SCAN+rVV10 by our DFT code, on a shifted 2×2×2 mesh, with the ions' part from the harmonic modes at Γ. One soft mode can dominate that part in a cell.", "known_error": "These weren't themselves checked against measurements. In 356 oxide cells both constants were a median 2% above those of a method in VASP, whose static constant erred by about 25% against measured oxides. That one was 1.6 to 1.8 times too high for five of nine films with much La or Zr, and only 0.4 to 0.6 of the four highest measured constants, those of Nb₂O₅, SrTa₂O₆, LaLuO₃ and a bismuth borate.", "electronic_dielectric_constant": 4.16, "static_dielectric_constant": 22.8, "mean_born_charges_e": {"La": 4.53, "Nb": 5.64, "O": -2.44, "Ta": 5.88}}, "run_times": ["r²SCAN+rVV10 relaxation, perturbation theory with a field and Allen–Feldman sums in our DFT code (104 atoms): 726 s on 16 vCPUs (AMD EPYC)."]}